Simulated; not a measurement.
{"formula": "BaPd4Sn2", "space_group": "I4/mcm", "property": "orbital make-up of the electronic states", "method": {"name": "r²SCAN, with Löwdin's projections of the states", "program": "our DFT code", "known_error": "In our tests on 61 crystals, our DFT code and VASP agreed within 0.05 eV on a centre and 1 point on a share nine times in ten, but another choice of orbitals often changes a share by 10 to 60% of itself, and typically moves a centre by 0.1 eV, or by 0.3 for an early metal's d and 0.7 for a metal's p."}, "notes": ["Our DFT code projects the states on free atoms' orbitals, made orthogonal by Löwdin's method, and our own script averages over energy, so counts and shares are approximate.", "A shell's centre is the mean energy of the middle 80% of its filled states, over all its element's atoms, and its marks are the means around their 10% and 90% points. Its count includes its share of the bonds, so a formally empty shell has one too.", "Energies are from the Fermi level, and states are counted down to −12 eV, or −17 for Ba 5p, Sn 5s and Sn 5p. A shell may have gaps between its marks, so its centre is a mean and needn't be a level. Weight in a distant band can pull a mark far out, and the centre too.", "Densities of states are of both spins, and are converged to about 5%, except beside narrow peaks and in dips. Those at the Fermi level are averaged over about 0.1 eV, so beside a steep edge they take in its tail.", "The rest of the states lies in shells that aren't named, such as most elements' outer s, or in no orbital, as between the atoms. Most metals' empty p shells aren't projected on, so their neighbours' counts and shares take in part of that weight.", "The empty d shell of Ba is projected on for the shares, and not for the counts.", "The d shell of Ba is wide enough to take in part of the neighbours' states, so its weight at the Fermi level can be too high.", "These states are calculated without spin–orbit coupling, which would split Ba 5p and Sn 5p."], "structure": {"cell": {"a": 8.358, "c": 8.395}, "sites": [["Ba", "4a", 0, 0, 0.25], ["Pd", "16l", 0.1456, 0.6456, 0.1632], ["Sn", "8h", 0.3498, 0.8498, 0]], "relaxed_in": "r²SCAN", "starting_structure": "a calculated one from the Alexandria database"}, "values": {"filled_shells": {"Ba 5p": {"electrons_per_atom": 6.0, "centre_eV": -13.66, "lower_mark_eV": -13.9, "upper_mark_eV": -12.8}, "Pd 4d": {"electrons_per_atom": 9.4, "centre_eV": -2.93, "lower_mark_eV": -4.4, "upper_mark_eV": -1.4}, "Sn 5s": {"electrons_per_atom": 1.5, "centre_eV": -7.67, "lower_mark_eV": -9.0, "upper_mark_eV": -2.0}, "Sn 5p": {"electrons_per_atom": 2.8, "centre_eV": -3.12, "lower_mark_eV": -5.3, "upper_mark_eV": -0.4}}, "states_at_the_fermi_level_per_eV_per_atom": 0.42, "mean_states_per_eV_per_atom_in_ranges_from_the_fermi_level": {"−1.5 to 0 eV": 0.64, "−0.3 to 0 eV": 0.42, "0 to 0.3 eV": 0.43, "0 to 1.5 eV": 0.41}, "shares_at_the_fermi_level_percent": {"Sn 5p": 39, "Pd 4d": 31, "Ba 5d": 14, "Sn 5s": 4, "the rest": 12}, "states_at_the_fermi_level_per_eV_per_atom_of_its_element": {"Ba 5d": 0.42, "Pd 4d": 0.23, "Sn 5s": 0.062, "Sn 5p": 0.56}}, "ground_state": {"method": "r²SCAN", "program": "our DFT code", "energy_above_hull_meV_per_atom": 0, "magnetic_order": "none"}, "notes_on_the_results": {"notes": ["Within 1.5 eV of the Fermi level the density of states, per eV and atom and averaged over about 0.1 eV, is highest (1.33) at −1.45 eV. Within 1.5 eV of the Fermi level it is lowest (0.26) at +1.30 eV."]}, "run_times": {"this_property": ["Our DFT code, r²SCAN single point with density of states, 2 runs (14 atoms, 6×6×6 k-mesh, 11×11×11 k-mesh for the density of states): 37 to 41 s each on 16 vCPUs (AMD EPYC).", "Of these, the runs added for the analysis of the shells (methods run: r²SCAN) used 9.9 vCPU-minutes.", "Of these, the runs added for the analysis of the Fermi level (methods run: r²SCAN) used 11 vCPU-minutes.", "A calculation may also rest on runs that weren't added for it."]}}